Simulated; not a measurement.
{"formula": "La2CuAu", "space_group": "Pmn2_1", "property": "relaxed structure and formation energy", "method": {"name": "r²SCAN", "program": "our DFT code", "known_error": "On alloys and other crystals with few anions or none in our tests, it missed measured formation enthalpies by 0.05 eV per atom and volumes by 1.5% on average. Its competing phases and elements may have used any of our builds. Put on one zero, their energies agreed within 0.13 meV per atom in nine of ten, but about one magnetic run in fifty ended in another state."}, "notes": ["A learned potential took the relaxation's first steps, and DFT finished it. No distortion of lower symmetry was looked for, except any that an order of spins or orbitals brings, so the crystal may be unstable against one.", "The values with spin–orbit coupling rest on a further run, with no atom moved. All the others leave it out. In our tests on six compounds, our DFT code and VASP differed by 0.01 eV per atom on average in the coupling's effect on the formation energy.", "The hull is built from a list of measured and predicted phases of these elements, in the same method. Most of those were relaxed by a learned potential and then loosely by DFT, which in a few left the potential's cell as it was.", "In our tests the cohesive energies of 22 transition metals missed by 0.4 eV per atom on average, and a compound carries its elements' errors in proportion.", "The states at the Fermi level are averaged over about 0.1 eV.", "A label such as La1 counts that element's sites, in the structure's order.", "The formation energy is relative to double hcp La, fcc Cu and fcc Au."], "caution": "Some of these results are doubtful; see the notes after them.", "structure": {"cell": {"a": 4.754, "b": 7.66, "c": 5.803}, "sites": [["La", "2a", 0, 0.0671, 0], ["La", "2a", 0, 0.5665, 0.2447], ["Cu", "2a", 0, 0.2139, 0.4989], ["Au", "2a", 0, 0.7132, 0.7463]], "relaxed_in": "r²SCAN", "before_relaxation": {"source": "a calculated one from the Open Quantum Materials Database", "space_group": "Pmn2_1", "cell": {"a": 4.726, "b": 7.545, "c": 5.931}, "sites": [["La", "2a", 0, 0.0688, 0], ["La", "2a", 0, 0.5711, 0.2386], ["Cu", "2a", 0, 0.212, 0.4986], ["Au", "2a", 0, 0.7111, 0.7402]]}}, "values": {"formation_energy_eV_per_atom": -0.523, "energy_above_hull_meV_per_atom": 12, "cohesive_energy_eV_per_atom": 4.32, "band_gap_eV": 0.0, "states_at_fermi_level_per_eV_per_atom": 0.53, "unenhanced_sommerfeld_coefficient_mJ_per_K2_per_mol_of_atoms": 1.24, "density_g_per_cm3": 8.46, "volume_Å3_per_atom": 26.41, "magnetic_order": "none", "formation_energy_with_spin_orbit_eV_per_atom": -0.541, "band_gap_with_spin_orbit_eV": 0.0, "states_at_fermi_level_with_spin_orbit_per_eV_per_atom": 0.54, "dimensions_of_bonding": 3, "is_polar": true, "nearest_neighbours_Å": {"Cu–Au": 2.85, "La–Au": 3.08, "La–Cu": 3.08}, "neighbours": {"La1": "3 Au (1 at 3.08 and 2 at 3.24 Å), 4 Cu (1 at 3.11, 1 at 3.12 and 2 at 3.21 Å) and 8 La at 3.89 to 4.09 Å", "La2": "3 Cu (1 at 3.08 and 2 at 3.24 Å), 4 Au (1 at 3.10, 1 at 3.12 and 2 at 3.20 Å) and 8 La at 3.89 to 4.09 Å", "Cu": "2 Au at 2.85 Å and 7 La at 3.08 to 3.24 Å", "Au": "2 Cu at 2.85 Å and 7 La at 3.08 to 3.24 Å"}, "lowest_mixture_of_other_formulas": [{"formula": "La2Au", "space_group": "Pnma", "share_of_atoms": 0.375, "formation_energy_eV_per_atom": -0.632, "structure_is_from": "the Materials Project"}, {"formula": "LaCu2", "space_group": "P6/mmm", "share_of_atoms": 0.375, "formation_energy_eV_per_atom": -0.195, "structure_is_from": "the Materials Project"}, {"formula": "LaAu", "space_group": "Cmcm", "share_of_atoms": 0.25, "formation_energy_eV_per_atom": -0.9, "structure_is_from": "the Materials Project"}], "energy_above_that_mixture_meV_per_atom": 12}, "notes_on_the_results": {"notes": ["Learned potentials relaxed some other structures of this formula and put them higher, and DFT didn't calculate them, so one may still be lower.", "No lower state came from starting with parallel or opposed spins. The first, coarse run had moments, which died in the relaxation."]}, "run_times": {"relaxation_and_ground_state": ["The learned potential PET-MAD, first guess at the structure, which DFT may not use (8 atoms): 14 s on 4 vCPUs (Intel Xeon).", "Our DFT code, r²SCAN single point, 9 runs (8 atoms): from 15 s (160 k-points, light settings) to 74 s (160 k-points, spin-polarised, light settings) on 4 vCPUs (AMD EPYC), summing to 7.0 min.", "Our DFT code, r²SCAN single point, 2 runs (16 atoms, 80 k-points, spin-polarised, light settings): 34 to 36 s each on 16 vCPUs (AMD EPYC).", "Our DFT code, r²SCAN relaxation, 2 runs (8 atoms, 200 k-points, spin-polarised): 44 s (8 steps) and 49 s (9 steps) on 16 vCPUs (AMD EPYC).", "Our DFT code, r²SCAN single point with band energies (8 atoms, 224 k-points, bands at 180 k-points): 18 s on 16 vCPUs (AMD EPYC).", "Our DFT code, r²SCAN single point with density of states (8 atoms, 108 k-points, 864-point k-mesh for the density of states): 18 s on 16 vCPUs (AMD EPYC).", "Our DFT code, r²SCAN+SOC single point with density of states (8 atoms, 108 k-points, 864-point k-mesh for the density of states): 58 s on 16 vCPUs (AMD EPYC).", "Together these used 97 vCPU-minutes."]}}